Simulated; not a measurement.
{"film": "amorphous In–Ga–Zn oxide (In:Ga:Zn = 3:1:2)", "defect": "one added H", "method": "Plane-wave PAW DFT in VASP 6.6.1, with the potentials In_d, Ga_d_GW, Zn, O and H, at 450 eV, in a periodic amorphous cell of about 72 metal atoms, made self-consistent at the one k-point (¼, ¼, ¼). Each run begins with a rough one in PBEsol, which in a charged cell gives a BRMIX warning, as it starts from neutral atoms. Every run is a single point at a structure that r²SCAN relaxed in our DFT code, in a cell that a learned potential had quenched. A defect's structure is a minimum from a search about one site. It needn't be the lowest there, nor its charge the stable one. The cell has one defect for about 100 O, and a uniform background cancels any charge. Its O are matched to the perfect film's by the least movement, which also names any vacant site, and a distance from the defect is from the nearest of that site and its H. r²SCAN and LAK are meta-GGAs, and HSE06 is a screened hybrid. A shift is a core electron's binding energy, as XPS sees it, less its element's mean in the perfect cell. An initial-state shift has no hole, and is that of the depth of r²SCAN's 1s level, for the metals too. A shift with the hole comes from the cost in total energy of taking an electron from one atom's O 1s, In 3d, Ga 2p or Zn 2p shell and out of the cell, while the valence electrons relax, without spin, and the atoms and the other core electrons are held. That cost less the 1s level's depth is set against its mean over eight O, or two atoms of that metal, drawn at random from the perfect cell, and the difference is added to the initial-state shift. A defect's cell is aligned with the perfect one on the levels of the half of the atoms that lie furthest from the defect. The atoms described are any hydroxyl's O, the nearest metal to any H on metal and, where electrons are trapped, the nearby metal or pair of metals whose spheres gain most s electrons in r²SCAN. Beside an H, those must also match the metals that hold the electrons in our DFT code. If that leaves no O or no metal, the most changed one is added, which is that within 4 Å whose 1s level the defect moves most, up or down. In, Ga and Zn count as bonded to O within 2.65, 2.35 and 2.5 Å, and to H within 2.45, 2.2 and 2.25, and H to O within 1.3.", "film's_making": "The film is modelled by 7 cubic, periodic and stoichiometric cells of 168 atoms, with no surface and no hydrogen of their own. A learned potential cooled each from a melt, at 10 K/ps from 1,900 to 700 K, at no pressure. 1 more of this film's cells was dropped for beginning to crystallise. r²SCAN relaxed the cells to zero pressure, though a cube keeps a shear stress of about 1 GPa, and aged them: it put a vacancy (neutral, and +2) or a proton at each O, or a hydride beside each metal atom, relaxed, undid that and relaxed again, and kept any form that was over 0.04 eV lower with no O–O or metal–metal bond. A wider search can still find lower ones. A sputtered or ALD film isn't made so, and its structure may differ.", "known_errors": "An initial-state shift can have the wrong sign beside a defect: in our first 450 or so defects, r²SCAN's hole added 0.4 to 1.0 eV at a hydroxyl, and took 0.3 to 1.0 eV from a metal with trapped electrons, 0.2 ± 0.1 from a hydride's metal and 0.1 ± 0.2 from an O beside a vacancy. Beside a charged defect that was alone, with no free carriers, the shifts would be roughly 0.2 eV higher for each positive charge and lower for each negative one, which can be 100% of them, and that isn't added. The few drawn atoms leave the zero of the shifts with a hole unsure by about 0.04 eV, or 8% of a shift of 0.5 eV. In five defects' cells, a cutoff of 600 eV or four k-points moved r²SCAN's shifts by at most 0.01 eV, or 2% of their mean size. Between gases, such shifts were within about 5% of those of PySCF with all electrons, though each metal had only two or three gases. No larger cell was tried, and no second code has repeated a film.", "lab_check": "Against hydroxyls' measured O 1s shifts in eight crystalline hydroxides and oxyhydroxides, r²SCAN's were 14% (0.16 eV) off on average, mostly too small, which passes our bar of 25%. LAK's and HSE06's were 12% off. In amorphous InGaZnO₄, ZnGa₂O₄ and ZnAl₂O₄, seven separations of O 1s from a metal's line, less the same in that metal's own oxide, were 92% (0.23 eV) off in r²SCAN, which misses that bar, though the sources themselves scatter by 0.1 to 0.3 eV. The shifts of metal–metal bonds in GaSe and InSe had the right sign and were 33% too small, but are too few for a test. No shift at a vacancy or a hydride was checked.", "series": "XPS shifts: added H atoms in amorphous In–Ga–Zn oxide (In:Ga:Zn = 3:1:2)", "cell": {"name": "cell 2, site 140", "atoms_with_no_defect": "In36 Ga12 Zn24 O96", "side_Å": 12.87, "film's_density_g/cm³": 6.19}, "charge": "−1", "hydrogen_is": "a hydroxyl", "atoms_within_4_Å_of_the_defect_or_described_below,_by_their_numbers_in_this_cell,_xyz_in_Å": "H 168: 0.00 0.00 0.00; O 154: 0.19 -0.91 -0.30; O 158: 0.39 2.01 0.26; Ga 36: -0.73 -1.25 -1.97; O 126: -1.84 0.65 1.54; O 97: 1.23 0.18 2.20; In 1: 1.08 -1.82 1.57; O 78: -0.86 0.52 -2.47; Zn 64: -2.46 -0.95 0.67; In 16: 2.39 1.29 0.22; In 14: -0.51 2.38 -1.57; O 139: 2.81 -0.77 0.20; O 140: -2.63 -0.91 -1.30; Zn 59: 2.29 -1.33 -1.63; O 121: -1.23 -2.39 1.61; O 137: 2.30 0.97 -2.04; In 10: -0.54 0.77 3.11; O 155: -2.54 2.16 -1.06; O 122: 0.87 -1.47 -3.12; O 87: -1.06 -3.03 -1.70; Ga 44: 0.03 3.38 1.44; Ga 47: -3.10 0.75 -2.17; In 34: 0.86 0.64 -3.72; In 17: -3.16 2.19 1.03; In 8: 4.12 3.54 0.42", "about_this_form": ["Its H is bonded as at charge +1, and metals nearby trap the two further electrons. Except in Ga-rich films with no In, such forms nearly always lie over their site's form at +1 in HSE06, even with the Fermi level at the conduction edge.", "The film doesn't go back once this defect is undone, so its changes include a lasting rearrangement."], "atoms": [{"line": "O 1s of atom 154", "is": "a hydroxyl's O", "neighbours_(and_how_many_O_each_metal_has)": "Ga at 1.94 Å (5 O), In at 2.26 Å (7 O); H at 0.975 Å", "from_the_defect_Å": 0.97, "in_the_perfect_film": "Zn at 1.89 Å (4 O), In at 2.04 Å (5 O), In at 2.12 Å (6 O)", "moved_from_there_Å": 1.01, "initial-state_shift_in_r²SCAN_eV": 0.59, "of_which_the_change_from_the_perfect_film_eV": 0.96, "shift_with_the_hole_eV": {"r²SCAN": 1.42, "LAK": 1.57, "HSE06": 1.42}}, {"line": "In 3d of atom 16", "is": "a metal with a share of the trapped electrons", "neighbours": "O at 2.10, 2.12, 2.29 and 2.55 Å; nearest metal In at 2.84 Å", "from_the_defect_Å": 2.72, "in_the_perfect_film": "O at 2.04, 2.04, 2.04, 2.18 and 2.27 Å; nearest metal Zn at 3.09 Å", "moved_from_there_Å": 0.89, "s_electrons_gained_in_r²SCAN": 0.14, "initial-state_shift_in_r²SCAN_eV": 0.46, "of_which_the_change_from_the_perfect_film_eV": 0.92, "shift_with_the_hole_eV": {"r²SCAN": -0.08, "LAK": -0.1, "HSE06": -0.1}}, {"line": "In 3d of atom 8", "is": "a metal with a share of the trapped electrons", "neighbours": "O at 2.11, 2.22, 2.23 and 2.41 Å; nearest metal In at 2.84 Å", "from_the_defect_Å": 5.45, "in_the_perfect_film": "O at 2.16, 2.18, 2.20, 2.23 and 2.36 Å; nearest metal Ga at 3.04 Å", "moved_from_there_Å": 0.25, "s_electrons_gained_in_r²SCAN": 0.11, "initial-state_shift_in_r²SCAN_eV": 0.44, "of_which_the_change_from_the_perfect_film_eV": -0.02, "shift_with_the_hole_eV": {"r²SCAN": -0.06, "LAK": -0.09, "HSE06": -0.08}}], "other_atoms_within_4_Å": {"columns": "the atom (and its neighbours), its distance from the defect in Å, its initial-state shift in r²SCAN, and the change in that from the perfect film, in eV", "rows": ["O 158 (In2Ga) 2.07 0.29 0.07", "Ga 36 (5 O) 2.44 -0.16 0.03", "O 126 (In2Zn) 2.48 -0.32 0.00", "O 97 (In3Zn) 2.52 0.43 -0.05", "In 1 (7 O, was 6 O) 2.64 0.27 0.47", "O 78 (In2Ga2, was In2Ga) 2.67 -0.22 0.10", "Zn 64 (4 O) 2.72 -0.15 -0.05", "In 14 (5 O) 2.89 -0.33 0.06", "O 139 (In3Zn, was In3) 2.92 -0.02 0.29", "O 140 (InGa2Zn) 3.07 0.20 -0.13", "Zn 59 (5 O, was 4 O) 3.11 -0.02 0.14", "O 121 (In2Zn2) 3.14 -0.15 -0.28", "O 137 (In2GaZn, was In2Ga) 3.23 0.11 0.17", "In 10 (5 O) 3.25 0.28 -0.05", "O 155 (In2GaZn) 3.50 0.10 -0.04", "O 122 (InGaZn2) 3.56 0.19 0.07", "O 87 (In2GaZn) 3.63 -0.19 0.09", "Ga 44 (4 O) 3.67 0.15 0.04", "Ga 47 (5 O, was 4 O) 3.86 -0.28 -0.06", "In 34 (6 O) 3.87 -0.27 0.15", "In 17 (6 O) 3.98 -0.37 0.02"]}, "initial-state_shifts_in_r²SCAN_of_the_cell's_95_O_other_than_a_hydroxyl's": {"mean_change_from_the_perfect_film_of_the_11_within_4_Å_eV": 0.03, "greatest_eV": {"here": 1.01, "at_the_same_sites_in_the_perfect_film": 1.02}, "number_over_+0.8_eV": {"here": 2, "at_the_same_sites_in_the_perfect_film": 1}}, "rough_addition_to_the_shifts_beside_the_defect_if_it_were_alone,_with_no_background_or_free_carriers,_as_a_point_charge_in_the_film's_calculated_static_permittivity_eV": -0.19, "mean_seconds_for_one_hole_on_16_vCPUs,_with_the_last_two_starting_from_r²SCAN's_orbitals": {"the start in PBEsol": 257, "r²SCAN": 452, "LAK": 538, "HSE06": 2793}, "run_times": ["r²SCAN ground state, with core levels and field gradients, in VASP, 2 runs (168 to 169 atoms): 549 to 961 s each on 16 vCPUs (AMD EPYC).", "single points with a core hole in r²SCAN, then LAK, then HSE06, in VASP, 3 runs (169 atoms): 3,676 to 4,585 s each on 16 vCPUs (AMD EPYC, Intel Xeon).", "LAK ground state, with core levels and field gradients, in VASP (169 atoms): 1,082 s on 16 vCPUs (AMD EPYC).", "HSE06 ground state, with core levels and field gradients, in VASP (169 atoms): 3,208 s on 16 vCPUs (AMD EPYC)."]}